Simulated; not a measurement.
{"title": "The residual resistivity of Cu (fcc) with N between the sites, 12.0 for each 100 of all its sites", "composition, at.%": {"Cu": 89.3, "N": 10.7}, "the perfect crystal": "Cu (fcc), Fm-3m (225)", "series": ["The residual resistivity of Cu (fcc) with N between the sites", "The residual resistivity of Cu (fcc) with defects, about 12 for each 100 of all the crystal's sites", "The residual resistivity of conductors with N between the sites, about 12 for each 100 of all the crystal's sites"], "method": "The Kubo–Greenwood formula, summed by our own script on the levels and velocities of plane-wave PAW DFT in VASP 6.6.1, in r²SCAN, PBEsol and LDA, all on structures that PBEsol relaxed at 520 eV on 2×2×2 k-points. Each method has one self-consistent run on each cell, on 8 other inequivalent k-points, at 400 eV, with a Gaussian smearing of 0.1 eV and the PBE PAW datasets N and Cu. The runs have no spin, and no moments were tried. A periodic cell conducts perfectly by itself, so each one's conductivity, as a mean over directions, was summed with an added scattering rate η of 0.1 to 0.5 eV (a Lorentzian's half width), and fitted to 1/(ρ + aη) + cη. The result is the cells' mean ρ, and the extrapolation is our own. The atoms are at rest, so it leaves out phonons, as well as grain boundaries, surfaces, spin–orbit coupling and localisation beyond the cell.", "structures found by": "Three supercells of different shapes each had 208 Cu sites. In each, 25 N atoms were put at random, but at least 2.45 Å apart, on images of one place. That place is the lowest that the learned potential PET-MAD found for a lone one, by relaxing it from 3 holes and points between neighbours. Each cell was shaken and relaxed on PET-MAD, and PBEsol then relaxed its atoms and its cell. The disorder is frozen in, and wasn't annealed. We didn't calculate whether the crystal would hold so much, or would hold it in this form, so a real film may instead have other defects, clusters or a second phase.", "our tests": "We compared about 680 of our results with about 3 defects for each 100 sites, in PBEsol, with the dilute limit by another method and program, which they needn't match exactly. In hosts with ample carriers, about 530 defects with no spin gave a median of 0.99 times that limit, with four fifths between 0.78 and 1.22 times, and all between 0.3 and 2.5. Another 70 weak scatterers, whose limit is under 5 µΩ·cm, gave 0.8 to 2.3 times, and 34 that were run with spin 0.2 to 1.9. In semimetals and other hosts with few carriers, 46 gave 0.1 to 3.3 times. That leaves out the cases that we call unresolved and ten whose guests lay in another place, and no larger amount was compared. The functionals share these errors, so their spread is no bound on them.", "lab check": "This method narrowly passed its lab check on crystals. r²SCAN (or PBEsol, for three with moments) was off by a factor of 1.32 on average, where our limit for passing is 1.35, against the measured residual resistivities of 21 crystals with 2 to 26% of vacancies or solutes. It gave 0.6 to 1.3 times the measured value, but 3.5 times for one nitride whose perfect crystal is unstable. It put in the right order all ten pairs that differ only in amount, and whose measured values differ by over 20%. None had interstitials or exchanged atoms, and none was of NiAl, TiN, Ru, Mo, Rh or Ir.", "results": {"r²SCAN": {"the residual resistivity, in µΩ·cm": 134, "the same from each cell alone, µΩ·cm": [135, 125, 141], "the same from η of 0.2 to 0.6 eV, µΩ·cm": 134, "the same for the perfect crystal, which should give zero, µΩ·cm": 0.0, "states at the Fermi level, per eV and atom": 0.31, "the perfect crystal's states there": 0.29}, "PBEsol": {"the residual resistivity, in µΩ·cm": 129, "the same from each cell alone, µΩ·cm": [131, 122, 136], "the same from η of 0.2 to 0.6 eV, µΩ·cm": 129, "the same for the perfect crystal, which should give zero, µΩ·cm": 0.0, "states at the Fermi level, per eV and atom": 0.33, "the perfect crystal's states there": 0.31}, "LDA": {"the residual resistivity, in µΩ·cm": 130, "the same from each cell alone, µΩ·cm": [131, 122, 137], "the same from η of 0.2 to 0.6 eV, µΩ·cm": 130, "the same for the perfect crystal, which should give zero, µΩ·cm": 0.0, "states at the Fermi level, per eV and atom": 0.33, "the perfect crystal's states there": 0.31}}, "the methods' range, as % of their mean": 4, "the resistivity over the number of defects for each 100 of all the sites, µΩ·cm": {"r²SCAN": 11, "PBEsol": 11, "LDA": 11}, "each element's rough share of the states at the Fermi level within the atoms' spheres, in r²SCAN, %": {"Cu": 87, "N": 13}, "the relaxed cells, in PBEsol": {"density, g/cm³": 8.72, "the perfect crystal's density, g/cm³": 9.32, "swelling over the perfect crystal with as many sites, % by volume (unsure by 0.5 points or more)": 9.8, "a guest's mean number of host atoms within 1.25 times its distance from the second nearest": {"Cu": 6.0}, "the largest principal strain of any cell against the perfect crystal, at equal volumes, % (unsure by up to 2 points)": 0.4, "rms move of the atoms from their sites, Å": 0.12, "shortest and typical distance from an atom of the first element to the nearest of the second, Å": {"N–N": [2.58, 2.76], "N–Cu": [1.84, 1.86], "Cu–Cu": [2.39, 2.48]}}, "the first cell": {"vectors, Å": [[3.675, -9.162, 9.214], [3.676, -7.32, -11.048], [12.887, 5.504, -0.002]], "atoms, Å": [["N", 12.86, -7.29, -0.01], ["N", 14.72, 0.02, -5.44], ["N", 12.86, 3.71, 0.0], ["N", 14.64, -5.46, 3.52], ["N", 12.86, -10.95, -3.71], ["N", 7.4, -5.55, -3.66], ["N", 7.34, -5.51, 0.05], ["N", 9.26, -10.97, 3.71], ["N", 3.72, -5.51, -7.38], ["N", 16.43, -9.07, 1.79], ["N", 14.72, -3.56, 5.64], ["N", 5.55, -10.96, 3.66], ["N", 9.13, 1.91, -1.74], ["N", 12.87, -0.01, 0.07], ["N", 12.73, -1.91, -5.55], ["N", 11.03, -1.89, -3.57], ["N", 11.05, -7.41, -5.54], ["N", 5.58, -9.2, -5.56], ["N", 16.61, -3.48, 3.62], ["N", 14.75, -3.74, -5.49], ["N", 5.56, -9.16, -1.84], ["N", 11.2, 1.84, -3.65], ["N", 9.02, -0.01, -3.72], ["N", 7.42, -5.53, -7.39], ["N", 18.4, -9.18, -0.09], ["Cu", 16.57, -3.69, -9.12], ["Cu", 16.56, -5.53, -7.39], ["Cu", 16.53, -7.33, -5.53], ["Cu", 14.77, -10.91, -3.69], ["Cu", 16.53, -9.1, -3.67], ["Cu", 18.42, -7.3, -3.7], ["Cu", 14.68, -12.83, -1.79], ["Cu", 16.47, -10.98, -1.84], ["Cu", 18.42, -9.06, -1.98], ["Cu", 11.0, -5.51, -9.23], ["Cu", 12.81, -3.69, -9.22], ["Cu", 14.66, -1.93, -9.26], ["Cu", 5.52, -1.93, 3.63], ["Cu", 11.01, -7.38, -7.48], ["Cu", 12.83, -5.54, -7.45], ["Cu", 14.69, -3.69, -7.47], ["Cu", 9.22, -11.05, -5.55], ["Cu", 11.01, -9.31, -5.57], ["Cu", 12.96, -7.31, -5.57], ["Cu", 14.72, -5.64, -5.55], ["Cu", 16.6, -3.74, -5.53], ["Cu", 9.24, -12.81, -3.69], ["Cu", 10.94, -11.01, -3.68], ["Cu", 12.85, -9.04, -3.68], ["Cu", 14.71, -7.32, -3.69], ["Cu", 16.55, -5.56, -3.68], ["Cu", 9.29, -14.62, -1.91], ["Cu", 11.05, -12.83, -1.85], ["Cu", 12.85, -10.99, -1.78], ["Cu", 14.67, -9.12, -1.91], ["Cu", 16.55, -7.29, -1.91], ["Cu", 14.63, -11.02, -0.06], ["Cu", 16.38, -9.16, -0.2], ["Cu", 18.43, -7.23, -0.1], ["Cu", 5.6, -7.36, -9.26], ["Cu", 7.37, -5.47, -9.34], ["Cu", 9.2, -3.66, -9.26], ["Cu", 5.58, -9.22, -7.5], ["Cu", 7.42, -7.48, -7.43], ["Cu", 9.33, -5.5, -7.43], ["Cu", 10.99, -3.7, -7.43], ["Cu", 12.72, -1.91, -7.49], ["Cu", 14.68, 0.06, -7.39], ["Cu", 5.55, -11.16, -5.54], ["Cu", 7.51, -9.26, -5.56], ["Cu", 9.14, -7.44, -5.56], ["Cu", 10.98, -5.48, -5.55], ["Cu", 12.76, -3.87, -5.59], ["Cu", 14.84, -1.86, -5.43], ["Cu", 7.44, -11.05, -3.7], ["Cu", 9.22, -9.23, -3.68], ["Cu", 11.02, -7.33, -3.6], ["Cu", 12.87, -5.53, -3.64], ["Cu", 14.74, -3.72, -3.55], ["Cu", 7.43, -12.78, -1.9], ["Cu", 9.23, -11.01, -1.86], ["Cu", 11.0, -9.17, -1.85], ["Cu", 12.85, -7.3, -1.93], ["Cu", 14.72, -5.47, -1.85], ["Cu", 16.5, -3.67, -1.82], ["Cu", 7.54, -14.62, -0.19], ["Cu", 9.25, -12.76, -0.1], ["Cu", 11.04, -10.99, -0.04], ["Cu", 12.83, -9.23, -0.06], ["Cu", 14.77, -7.25, -0.14], ["Cu", 16.59, -5.44, -0.07], ["Cu", 12.83, -11.0, 1.76], ["Cu", 14.52, -9.16, 1.8], ["Cu", 16.48, -7.18, 1.67], ["Cu", 3.76, -7.44, -7.45], ["Cu", 5.56, -5.51, -7.38], ["Cu", 7.39, -3.58, -7.46], ["Cu", 5.54, -7.28, -5.47], ["Cu", 7.4, -5.54, -5.52], ["Cu", 9.2, -3.71, -5.56], ["Cu", 10.8, -1.86, -5.59], ["Cu", 12.69, 0.12, -5.39], ["Cu", 5.56, -9.2, -3.69], ["Cu", 7.48, -7.48, -3.67], ["Cu", 9.32, -5.48, -3.63], ["Cu", 11.05, -3.8, -3.65], ["Cu", 12.99, -1.87, -3.54], ["Cu", 14.82, 0.01, -3.5], ["Cu", 5.56, -11.09, -1.89], ["Cu", 7.5, -9.19, -1.84], ["Cu", 9.26, -7.37, -1.82], ["Cu", 11.02, -5.48, -1.8], ["Cu", 12.88, -3.7, -1.8], ["Cu", 14.77, -1.85, -1.79], ["Cu", 7.4, -10.97, -0.04], ["Cu", 9.23, -9.19, -0.02], ["Cu", 10.93, -7.32, 0.02], ["Cu", 12.82, -5.36, 0.0], ["Cu", 14.72, -3.62, -0.04], ["Cu", 7.46, -12.73, 1.72], ["Cu", 9.25, -10.98, 1.73], ["Cu", 10.99, -9.16, 1.8], ["Cu", 12.74, -7.33, 1.9], ["Cu", 14.68, -5.42, 1.63], ["Cu", 16.57, -3.56, 1.7], ["Cu", 12.73, -9.16, 3.59], ["Cu", 14.55, -7.41, 3.59], ["Cu", 16.54, -5.55, 3.53], ["Cu", 3.83, -5.51, -5.36], ["Cu", 5.53, -3.74, -5.46], ["Cu", 7.49, -1.93, -5.58], ["Cu", 3.7, -7.32, -3.57], ["Cu", 5.45, -5.49, -3.56], ["Cu", 7.3, -3.61, -3.58], ["Cu", 9.04, -1.98, -3.6], ["Cu", 11.13, -0.02, -3.5], ["Cu", 13.09, 1.87, -3.53], ["Cu", 5.48, -7.25, -1.77], ["Cu", 7.36, -5.54, -1.8], ["Cu", 9.17, -3.66, -1.75], ["Cu", 10.98, -1.91, -1.65], ["Cu", 13.01, -0.02, -1.84], ["Cu", 5.57, -9.12, 0.09], ["Cu", 7.44, -7.44, 0.03], ["Cu", 9.28, -5.47, 0.03], ["Cu", 11.0, -3.66, 0.07], ["Cu", 12.87, -1.95, 0.02], ["Cu", 14.84, 0.03, 0.02], ["Cu", 5.57, -11.01, 1.7], ["Cu", 7.4, -9.13, 1.82], ["Cu", 9.22, -7.32, 1.84], ["Cu", 10.98, -5.44, 1.86], ["Cu", 12.82, -3.6, 1.82], ["Cu", 14.72, -1.76, 1.8], ["Cu", 7.41, -10.97, 3.64], ["Cu", 9.18, -9.03, 3.67], ["Cu", 10.94, -7.26, 3.67], ["Cu", 12.73, -5.43, 3.62], ["Cu", 14.6, -3.42, 3.59], ["Cu", 12.67, -7.17, 5.47], ["Cu", 14.8, -5.44, 5.66], ["Cu", 3.82, -9.0, 5.61], ["Cu", 1.95, -3.64, -5.4], ["Cu", 3.73, -3.65, -3.55], ["Cu", 5.48, -1.83, -3.54], ["Cu", 7.14, 0.02, -3.64], ["Cu", 3.69, -5.47, -1.76], ["Cu", 5.48, -3.63, -1.75], ["Cu", 7.28, -1.84, -1.75], ["Cu", 9.08, -0.09, -1.7], ["Cu", 11.09, 1.85, -1.67], ["Cu", 13.05, 3.77, -1.9], ["Cu", 3.67, -7.3, 0.02], ["Cu", 5.41, -5.48, 0.05], ["Cu", 7.34, -3.57, 0.06], ["Cu", 9.15, -1.85, 0.08], ["Cu", 10.93, -0.07, 0.08], ["Cu", 12.9, 1.85, 0.02], ["Cu", 5.57, -7.3, 1.85], ["Cu", 7.38, -5.49, 1.96], ["Cu", 9.19, -3.64, 1.88], ["Cu", 10.99, -1.84, 1.88], ["Cu", 12.86, 0.0, 1.98], ["Cu", 5.7, -8.95, 3.75], ["Cu", 7.43, -7.24, 3.7], ["Cu", 9.2, -5.46, 3.68], ["Cu", 11.01, -3.62, 3.66], ["Cu", 12.8, -1.77, 3.67], ["Cu", 14.71, 0.01, 3.67], ["Cu", 5.64, -10.92, 5.63], ["Cu", 7.45, -9.07, 5.59], ["Cu", 9.18, -7.26, 5.54], ["Cu", 10.97, -5.4, 5.48], ["Cu", 12.77, -3.57, 5.52], ["Cu", 14.7, -1.64, 5.56], ["Cu", 10.87, -7.31, 7.44], ["Cu", 12.78, -5.35, 7.4], ["Cu", 14.69, -3.6, 7.53], ["Cu", 1.97, -3.61, -1.77], ["Cu", 3.72, -1.79, -1.76], ["Cu", 5.48, 0.02, -1.77], ["Cu", 3.71, -3.64, 0.05], ["Cu", 5.5, -1.83, 0.04], ["Cu", 7.28, -0.03, 0.06], ["Cu", 9.16, 1.79, 0.16], ["Cu", 10.92, 3.68, 0.05], ["Cu", 3.7, -5.47, 1.84], ["Cu", 5.53, -3.67, 1.86], ["Cu", 7.33, -1.85, 1.85], ["Cu", 9.16, -0.04, 1.86], ["Cu", 10.99, 1.8, 1.88], ["Cu", 3.72, -7.11, 3.67], ["Cu", 5.57, -5.47, 3.68], ["Cu", 7.37, -3.69, 3.66], ["Cu", 9.19, -1.85, 3.64], ["Cu", 11.0, -0.01, 3.67], ["Cu", 5.63, -7.24, 5.58], ["Cu", 7.38, -5.47, 5.5], ["Cu", 9.2, -3.63, 5.4], ["Cu", 11.03, -1.79, 5.49], ["Cu", 5.65, -9.09, 7.36], ["Cu", 7.41, -7.29, 7.37], ["Cu", 9.18, -5.55, 7.37], ["Cu", 1.96, -1.83, 0.04], ["Cu", 3.72, 0.01, 0.01], ["Cu", 5.5, 1.83, 0.01], ["Cu", 1.89, -3.7, 1.86], ["Cu", 3.72, -1.88, 1.82], ["Cu", 5.52, -0.04, 1.81], ["Cu", 3.72, -3.76, 3.66], ["Cu", 3.74, -5.49, 5.55], ["Cu", 3.75, -7.25, 7.39], ["Cu", 3.78, -9.04, 9.14]]}, "run_times": ["relaxations with the learned potential PET-MAD, and not DFT, 5 runs (59 to 233 atoms): 26 to 76 s each on 4 vCPUs (AMD EPYC).", "PBEsol relaxation, in VASP, 4 runs (208 to 233 atoms): 1,709 to 7,701 s each on 32 vCPUs (AMD EPYC, Intel Xeon).", "r²SCAN single point with optical matrix elements, in VASP, 6 runs (208 to 233 atoms): 2,361 to 9,009 s each on 32 vCPUs (AMD EPYC).", "PBEsol single point with optical matrix elements, in VASP, 6 runs (208 to 233 atoms): 2,373 to 6,144 s each on 32 vCPUs (AMD EPYC, Intel Xeon).", "LDA single point with optical matrix elements, in VASP, 6 runs (208 to 233 atoms): 1,741 to 5,413 s each on 32 vCPUs (AMD EPYC)."]}